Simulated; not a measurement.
{"formula": "SbI3", "space_group": "R-3", "property": "relaxed structure and ground state", "method": {"name": "vdW-DF2", "program": "VASP 6.6.1", "in_general": "The crystal is relaxed with density functional theory in VASP, a plane-wave PAW code, using vdW-DF2, a nonlocal van der Waals functional, with spin. DFT starts from a learned potential's guess (PET-MAD or PET-OMat) where that lies near the starting structure, and from the starting structure too where the guess goes far. A few collinear magnetic orders are tried wherever a moment survives, and the relaxation keeps the starting symmetry unless such an order lowers it. All this is at 0 K, for perfectly ordered crystals, without zero-point energy, spin–orbit coupling or a Hubbard U. VASP gives the energies, forces and stresses, and our own optimiser moves the atoms and the cell, with the stress corrected for the finite cutoff.", "caveats": ["Spin–orbit coupling, which is left out, may narrow this gap. In our tests on 207 iodides, pooled over methods from PBE and r²SCAN to hybrids and G₀W₀, it took 0.2 eV off the gap in the median, and up to 0.5."]}, "values": {"volume_Å3_per_atom": 46.98, "density_g_per_cm3": 4.44, "formation_energy_eV_per_atom": -0.346, "band_gap_eV": 1.92, "least_direct_gap_eV": 1.92, "magnetic_order": "none"}, "structure": {"cell": {"a": 7.788, "c": 21.465}, "sites": [["Sb", "6c", 0, 0, 0.1754], ["I", "18f", 0.0083, 0.3398, 0.9196]], "relaxed_in": "vdW-DF2", "starting_structure": "a measured one from the Crystallography Open Database", "before_relaxation": {"space_group": "R-3", "cell": {"a": 7.48, "c": 20.9}, "sites": [["Sb", "6c", 0, 0, 0.182], ["I", "18f", 0.002, 0.3415, 0.9195]]}}, "measured": ["Measured at an unlisted temperature: a = 7.480 Å and c = 20.900 Å (Zeitschrift für Kristallographie 123, 67, 1966; COD 8104286). The relaxed volume is 11.3% larger. In the measured cell, the relaxed fractional coordinates put every atom within 0.14 Å of its measured place."], "notes_on_the_results": {"notes": ["Relaxed SbI₃: space group R-3, 8 atoms in the primitive cell, 46.98 Å³ per atom, 4.44 g/cm³", "Neighbours: Sb has 6 I (3 at 3.03 and 3 at 3.32 Å) [SbI₆ octahedron, angles 86 to 93°]. I has 2 Sb at 3.03 and 3.32 Å (90° apart).", "The strongest bonds, judged by their lengths, form layers, and the shortest contact between those is I–I at 4.30 Å.", "DFT ends in this structure both from the starting structure and from a learned potential's guess.", "Formation energy: −0.346 eV per atom, from rhombohedral Sb (space group R-3m) and solid I₂ (space group Cmce).", "Magnetism: no moments survive from a start with parallel spins.", "Band gap (vdW-DF2): 1.92 eV, direct, at a point near k = (0, 0, 1). Spin–orbit coupling, which is left out, may narrow this gap. In our tests on 207 iodides, pooled over methods from PBE and r²SCAN to hybrids and G₀W₀, it took 0.2 eV off the gap in the median, and up to 0.5. Here k is in the reciprocal axes of the conventional cell."]}, "run_times": {"this_calculation": ["VASP, vdW-DF2 single point, 2 runs (8 atoms, 16 k-points, spin-polarised, light settings): 26 to 29 s each on 16 vCPUs.", "The learned potential PET-OMat, finite-difference Hessian to precondition DFT's relaxation, 3 runs (8 atoms): 13 to 14 s each on 4 vCPUs (AMD EPYC), summing to 40 s.", "VASP, vdW-DF2 relaxation, 3 runs (8 atoms): from 2.9 min (4×4×4 k-mesh, 3 steps) to 3.0 min (16 k-points, 7 steps) on 16 vCPUs, summing to 8.8 min.", "VASP, vdW-DF2 single point with band energies (8 atoms, 3×3×3 k-mesh, bands at 64 k-points): 1.9 min on 16 vCPUs (Intel Xeon).", "Together these used 3.2 vCPU-hours."]}}